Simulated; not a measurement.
{"formula": "CaCu3Al2", "space_group": "Cmcm", "property": "optical response and colour of a metal", "method": {"name": "r²SCAN", "program": "dft", "known_error": "In our tests on 21 metals, its reflectance near 633 nm missed the measured one by 4 percentage points in the median, but by 19 to 28 in copper, TiN and AuAl₂, and in an earlier test by 38 in VN."}, "notes": ["The spectrum is that of independent particles, without local fields or spin–orbit coupling. The free electrons' damping isn't calculated, but taken as 0.1 eV. The transitions between bands are smeared by 0.1 eV, and their lifetimes, which would smooth peaks and dips, are left out.", "A reflectance is a flat surface's at normal incidence, and the colour is that of its mirror reflection in daylight. They and ε are means over polarisations. The film is free-standing and has that mean ε, and the sunlight is AM1.5G. The sphere is far smaller than the wavelength, and a value for a range is a mean over photon energy.", "r²SCAN puts the filled d bands of Cu too high, so any transitions from them begin too low, in a true metal by some tenths of an eV.", "The lowest plasmon is taken as the first energy at which ε₁ rises through zero with an ε₂ under 2, or under 5 if that zero is sharp. The strongest peak of energy loss can lie far higher. Over 8 eV ε₁ often grazes zero, so the plasmon can be many eV wide, and another zero could have counted. Its energy hasn't been tested against measurement."], "caution": "The crystal's structure or ground state is in some doubt; see the notes after the results.", "structure": {"cell": {"a": 9.731, "b": 8.12, "c": 5.16}, "sites": [["Ca", "4c", 0, 0.1894, 0.25], ["Cu", "4c", 0, 0.5685, 0.25], ["Cu", "8g", 0.1918, 0.7673, 0.25], ["Al", "8e", 0.2856, 0, 0]], "relaxed_in": "r²SCAN", "starting_structure": "a calculated one from the Alexandria database"}, "values": {"unscreened_plasma_energy_of_free_electrons_eV": 4.23, "least_unscreened_plasma_energy_over_polarisations_eV": 4.03, "polarisation_of_plasmon_and_onset": "none, as they are those of the mean ε", "lowest_plasmon_eV": 12.77, "interband_onset_eV": null, "reflectance_percent": {"450 nm": 54, "550 nm": 60, "633 nm": 63, "650 nm": 62}, "permittivity_at_633_nm": {"ε1": -8.6, "ε2": 19}, "interband_ε2": {"0.5 eV": 75, "0.75 eV": 45, "1 eV": 33, "1.25 eV": 32, "1.5 eV": 23, "2 eV": 18, "3 eV": 11, "5 eV": 5.3}, "plasmonic_quality_−ε1/ε2_at_633_nm": 0.46, "colour_CIELAB": {"L*": 82, "a*": 1, "b*": 6, "C*": 6}, "sunlight_absorbed_by_an_opaque_piece_percent": 36, "daylight_through_a_10_nm_film_percent": 28, "width_of_hyperbolic_range_eV": 0.0, "absorption_of_a_small_sphere_in_water_um2_per_um3": {"400 to 700 nm": 20, "700 to 1350 nm": 5.0}, "mean_interband_ε2_from_800_to_2500_nm": 38}, "ground_state": {"method": "r²SCAN", "program": "dft", "energy_above_hull_meV_per_atom": 37, "magnetic_order": "none"}, "notes_on_the_results": {"notes": ["The free electrons' plasma energy is 4.23 eV (4.0 along a, 4.2 along b and 4.4 along c). With the transitions between bands, the lowest plasmon lies at 12.77 eV, where the mean ε₁ rises through zero and ε₂, with the free electrons' part, is 0.69.", "The mean ε₂ of the transitions between bands is already over 1 at 0.3 eV, the lowest energy that is looked at, so no onset is given. A clear window, in which it stays under 1 just above the plasmon, is looked for only where the plasmon lies under 5 eV.", "At 633 nm, depending on the polarisation, it reflects 63% along a, 58% along b and 67% along c, a contrast of 9 points.", "The absorption of a small sphere of it in water has no strong, clear peak between 0.5 and 5 eV, but rises to 95 μm² per μm³ by 5 eV. The sphere's plasmon needs ε₁ near −3.5 and a small ε₂.", "The remaining notes are on the crystal's structure and ground state.", "Another structure of this formula, one built by analogy with a form of CeCu₃Al₂, in space group Cmmm, lies 24 meV per atom below the crystal."]}, "run_times": {"this_property": ["r²SCAN single point with independent-particle optics (12 atoms, 288 k-points, 144-point k-mesh for the optics, 145 bands, k·p interpolation between the k-points): 2.6 min on 4 vCPUs (Intel Xeon)."]}}